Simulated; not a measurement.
{"formula": "Cs2SnBr5Cl", "space_group": "I4mm", "property": "effective masses", "method": {"name": "r²SCAN+rVV10 without spin–orbit coupling or phonons, as the bare bands' conductivity masses, averaged over each edge's carriers at 300 K", "program": "The DFT code and BoltzTraP2 26.3.1", "known_error": "In our tests against HSE06 with spin–orbit coupling, r²SCAN's mean masses were 8% off for the electrons of 12 semiconductors and 13% off for the holes of nine, which were mostly too light."}, "notes": ["A carrier's mass is the harmonic mean over directions.", "The distance to the next band is the least at one k-point, among the states within 0.1 eV of the edge.", "Spin–orbit coupling on its heavy atoms can change the masses markedly.", "Values are capped at 50 mₑ. A heavier mass is only rough, and the interpolation's noise can make it far too light.", "The remaining notes are on the crystal's structure and ground state.", "The gap of a halide in r²SCAN+rVV10 is typically 25 to 35% too narrow, by our tests."], "values": {"electron_mass_mₑ": 0.41, "electron_masses_by_direction_mₑ": {"in the ab plane": 0.39, "along c": 0.44}, "electron_density_of_states_mass_mₑ": 0.4, "effective_density_of_conduction_states_at_300_K_per_cm3": 6.2e+18, "conduction_bottom_at": "Γ", "distance_to_the_next_conduction_band_eV": 3.98, "hole_mass_mₑ": 1.4, "hole_masses_by_direction_mₑ": {"in the ab plane": 0.96, "along c": "over 50"}, "hole_density_of_states_mass_mₑ": 2.9, "effective_density_of_valence_states_at_300_K_per_cm3": 1.2e+20, "valence_top_at": "Γ", "distance_to_the_next_valence_band_eV": 0.06}, "structure": {"cell": {"a": 7.563, "c": 10.735}, "sites": [["Cs", "4b", 0, 0.5, 0], ["Sn", "2a", 0, 0, 0.2506], ["Br", "2a", 0, 0, 0.006], ["Br", "8c", 0.2449, 0.2449, 0.2503], ["Cl", "2a", 0, 0, 0.4802]], "relaxed_in": "r²SCAN+rVV10", "starting_structure": "a calculated one from the Alexandria database"}, "ground_state": {"method": "r²SCAN+rVV10", "program": "dft", "energy_above_hull_meV_per_atom": 2, "magnetic_order": "none"}, "notes_on_the_results": {"notes": ["Holes, whose edge lies at Γ: 0.96 mₑ in the ab plane and over 56 along c, with a harmonic mean of 1.43. Their density-of-states mass, with all bands and valleys, is 2.89 mₑ. At the edge's own wavevector, the next band lies 0.13 eV lower. Among the states within 0.1 eV of the edge, that vertical distance falls to about 0.06 eV."]}, "run_times": {"this_property": ["r²SCAN+rVV10 single point with band energies, 2 runs (9 atoms, 3×3×3 k-mesh): 11 s (bands at 8 k-points) and 19 s (bands at 27 k-points) on 4 vCPUs (Intel Xeon).", "r²SCAN+rVV10 single point with band energies, 4 runs (9 atoms, 3×3×3 k-mesh): from 6 s (bands at 154 k-points) to 14 s (bands at 320 k-points) on 16 vCPUs, summing to 38 s.", "BoltzTraP2, band interpolation and Boltzmann transport (9 atoms, 6 bands, 362 irreducible k-points): 10 s on 4 vCPUs (Intel Xeon).", "Together these used 13 vCPU-minutes."]}}